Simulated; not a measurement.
{"formula": "SrYPd4In2", "space_group": "P-6m2", "property": "relaxed structure and formation energy", "method": {"name": "r²SCAN", "program": "dft", "known_error": "On alloys and other crystals with few anions or none in our tests, it missed measured formation enthalpies by 0.05 eV per atom and volumes by 1.5% on average. Its competing phases and elements may have used any of our builds. Put on one zero, their energies agreed within 0.13 meV per atom in nine of ten, but about one magnetic run in fifty ended in another state."}, "notes": ["A learned potential took the relaxation's first steps, and DFT finished it. No distortion of lower symmetry was looked for, except any that an order of spins or orbitals brings, so the crystal may be unstable against one.", "The hull is built from a list of measured and predicted phases of these elements, in the same method. Most of those were relaxed by a learned potential and then loosely by DFT, which in a few left the potential's cell as it was.", "In our tests the cohesive energies of 22 transition metals missed by 0.4 eV per atom on average, and a compound carries its elements' errors in proportion.", "The states at the Fermi level are averaged over about 0.1 eV.", "A label such as Pd1 counts that element's sites, in the structure's order.", "Our list of phases has no other structure of this formula, so none was compared."], "values": {"formation_energy_eV_per_atom": -0.778, "energy_above_hull_meV_per_atom": 21, "cohesive_energy_eV_per_atom": 4.17, "band_gap_eV": 0.0, "states_at_fermi_level_per_eV_per_atom": 0.52, "unenhanced_sommerfeld_coefficient_mJ_per_K2_per_mol_of_atoms": 1.22, "density_g_per_cm3": 7.95, "volume_Å3_per_atom": 21.72, "magnetic_order": "none", "dimensions_of_bonding": 3, "is_polar": false, "nearest_neighbours_Å": {"Pd–In": 2.73, "Y–Pd": 2.86, "Sr–Pd": 3.26}, "neighbours": {"Sr": "8 Pd at 3.26 Å and 6 In at 3.65 Å", "Y": "8 Pd (2 at 2.86 and 6 at 3.04 Å) and 6 In at 3.47 Å", "Pd1": "3 In at 2.76 Å, 4 Pd (1 at 2.95 and 3 at 2.99 Å), 3 Y at 3.04 Å and 1 Sr at 3.26 Å", "Pd2": "3 In at 2.73 Å, 1 Y at 2.86 Å, 3 Pd at 2.99 Å and 3 Sr at 3.26 Å", "In": "6 Pd (3 at 2.73 and 3 at 2.76 Å), 3 Y at 3.47 Å and 3 Sr at 3.65 Å [distorted icosahedron]"}, "lowest_mixture_of_other_formulas": [{"formula": "YPd2In", "space_group": "P6_3/mmc", "share_of_atoms": 0.333, "formation_energy_eV_per_atom": -0.876, "structure_is_by_analogy": true}, {"formula": "SrPd3In2", "space_group": "P6mm", "share_of_atoms": 0.25, "formation_energy_eV_per_atom": -0.719, "structure_is_from": "our own calculations"}, {"formula": "SrPdIn", "space_group": "Pnma", "share_of_atoms": 0.25, "formation_energy_eV_per_atom": -0.72, "structure_is_from": "the Materials Project"}, {"formula": "YPd3", "space_group": "Pm-3m", "share_of_atoms": 0.167, "formation_energy_eV_per_atom": -0.883, "structure_is_from": "the Materials Project"}], "energy_above_that_mixture_meV_per_atom": 21}, "structure": {"cell": {"a": 4.601, "c": 9.477}, "sites": [["Sr", "1a", 0, 0, 0], ["Y", "1d", "1/3", "2/3", 0.5], ["Pd", "2g", 0, 0, 0.3442], ["Pd", "2h", "1/3", "2/3", 0.1986], ["In", "2i", "2/3", "1/3", 0.2643]], "relaxed_in": "r²SCAN", "before_relaxation": {"source": "a calculated one from the Open Quantum Materials Database", "space_group": "P-6m2", "cell": {"a": 4.643, "c": 9.278}, "sites": [["Sr", "1a", 0, 0, 0], ["Y", "1d", "1/3", "2/3", 0.5], ["Pd", "2g", 0, 0, 0.3436], ["Pd", "2h", "1/3", "2/3", 0.1897], ["In", "2i", "2/3", "1/3", 0.2631]]}}, "notes_on_the_results": {"notes": ["The formation energy is relative to fcc Sr (ferromagnetic in r²SCAN, unlike the real metal; the moments lower that metal by about 8 meV per Sr atom), hcp Y (ferromagnetic in r²SCAN, unlike the real metal; the moments lower that metal by about 40 meV per Y atom), fcc Pd (ferromagnetic in r²SCAN, unlike the real metal; the moments lower that metal by about 10 meV per Pd atom) and tetragonal In.", "No lower state came from starting with parallel spins."]}, "run_times": {"relaxation_and_ground_state": ["The learned potential PET-MAD, first guess at the structure, which DFT may not use (8 atoms): 11 s on 4 vCPUs (AMD EPYC).", "r²SCAN single point, 5 runs (8 atoms): from 12 s (256 k-points, light settings) to 25 s (726 k-points) on 4 vCPUs (AMD EPYC), summing to 92 s.", "r²SCAN relaxation (8 atoms, 256 k-points, 5 steps): 28 s on 4 vCPUs (AMD EPYC).", "r²SCAN single point with band energies (8 atoms, 405 k-points, bands at 114 k-points): 36 s on 4 vCPUs (AMD EPYC).", "Together these used 11 vCPU-minutes."]}}